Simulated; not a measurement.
{"formula": "Ba2ScAlO5", "space_group": "Cm", "property": "Bader charges", "method": {"name": "r²SCAN, with Bader's analysis of the density", "program": "our DFT code", "known_error": "In our tests on over 100 crystals, our DFT code's and VASP's mean charges of an element differed by 0.01 e in the median, and by about 0.3 e at most, in perchlorates, where our DFT code's match a calculation with all the electrons."}, "notes": ["Sites are numbered by element in the order of the structure's list, and are given only where an element's atoms differ by 0.05 e or more.", "A Bader charge is not an oxidation state: in a salt it's usually smaller, and in an alloy it also counts how the atoms share the space.", "Our own script averages the atoms' charges, and gives any maximum of the density on a bond between two like atoms of a non-metal or metalloid to those atoms.", "The remaining notes are on the crystal's structure and ground state.", "The gap in r²SCAN is typically 20 to 30% too narrow, by our tests."], "structure": {"cell": {"a": 10.069, "b": 5.774, "c": 14.472, "beta": 90.61}, "sites": [["Ba", "2a", 0, 0, 0], ["Ba", "2a", 0.0024, 0, 0.2993], ["Ba", "2a", 0.3193, 0, 0.1497], ["Ba", "2a", 0.3504, 0, 0.658], ["Ba", "2a", 0.667, 0, 0.8343], ["Ba", "2a", 0.6768, 0, 0.4601], ["Sc", "2a", 0.008, 0, 0.5373], ["Sc", "2a", 0.3309, 0, 0.9075], ["Sc", "2a", 0.3377, 0, 0.3909], ["Al", "2a", 0.6447, 0, 0.0516], ["Al", "2a", 0.647, 0, 0.2439], ["Al", "2a", 0.9906, 0, 0.7732], ["O", "2a", 0.1653, 0, 0.7881], ["O", "2a", 0.1976, 0, 0.5095], ["O", "2a", 0.489, 0, 0.9925], ["O", "2a", 0.4933, 0, 0.3026], ["O", "2a", 0.9226, 0, 0.6606], ["O", "4b", 0.1182, 0.2871, 0.1475], ["O", "4b", 0.2372, 0.2665, 0.9845], ["O", "4b", 0.242, 0.2673, 0.311], ["O", "4b", 0.4252, 0.2499, 0.8236], ["O", "4b", 0.4386, 0.2415, 0.4714]], "relaxed_in": "r²SCAN", "starting_structure": "a calculated one from the Alexandria database"}, "values": {"mean_charges_e": {"Ba": 1.55, "Sc": 2.04, "Al": 2.55, "O": -1.54}, "charges_of_unlike_sites_e": {"Ba1": 1.56, "Ba2": 1.56, "Ba3": 1.55, "Ba4": 1.57, "Ba5": 1.53, "Ba6": 1.51, "Sc1": 1.92, "Sc2": 2.1, "Sc3": 2.09, "O1": -1.61, "O2": -1.43, "O3": -1.53, "O4": -1.54, "O5": -1.59, "O6": -1.64, "O7": -1.53, "O8": -1.54, "O9": -1.58, "O10": -1.38}, "mean_basin_volumes_Å3": {"Ba": 24.9, "Sc": 8.9, "Al": 3.5, "O": 15.4}}, "ground_state": {"method": "r²SCAN", "program": "our DFT code", "energy_above_hull_meV_per_atom": 71, "magnetic_order": "none"}, "run_times": {"this_property": ["Our DFT code, r²SCAN single point with Bader charges (27 atoms, 120 k-points): 31 s on 16 vCPUs (AMD EPYC)."]}}